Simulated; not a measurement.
{"formula": "FeNi4Cu3", "space_group": "I4/mmm", "property": "orbital make-up of the electronic states", "method": {"name": "r²SCAN, with Löwdin's projections of the states", "program": "our DFT code", "known_error": "In our tests on 61 crystals, our DFT code and VASP agreed within 0.05 eV on a centre and 1 point on a share nine times in ten, but another choice of orbitals often changes a share by 10 to 60% of itself, and typically moves a centre by 0.1 eV, or by 0.3 for an early metal's d and 0.7 for a metal's p."}, "notes": ["Our DFT code projects the states on free atoms' orbitals, made orthogonal by Löwdin's method, and our own script averages over energy, so counts and shares are approximate.", "A shell's centre is the mean energy of the middle 80% of its filled states, over all its element's atoms, and its marks are the means around their 10% and 90% points. Its count includes its share of the bonds, so a formally empty shell has one too.", "Energies are from the Fermi level, and states are counted down to −12 eV. A shell may have gaps between its marks, so its centre is a mean and needn't be a level. Weight in a distant band can pull a mark far out, and the centre too.", "Densities of states are of both spins, and are converged to about 5%, except beside narrow peaks and in dips. Those at the Fermi level are averaged over about 0.1 eV, so beside a steep edge they take in its tail.", "The rest of the states lies in shells that aren't named, such as most elements' outer s, or in no orbital, as between the atoms. Most metals' empty p shells aren't projected on, so their neighbours' counts and shares take in part of that weight.", "The remaining notes are on the crystal's structure and ground state.", "r²SCAN puts the magnetic metals Cr, Fe and Co too low in energy beside many of their compounds, so one that has been made can seem unstable, most of all where that element is among its competing phases.", "r²SCAN can give a metal moments that are too large, or that the real one lacks, and can choose the wrong order."], "caution": "The crystal's structure or ground state is in some doubt; see the notes after the results.", "values": {"filled_shells": {"Fe 3d": {"electrons_per_atom": 6.6, "centre_eV": -3.53, "lower_mark_eV": -5.3, "upper_mark_eV": -1.2}, "Ni 3d": {"electrons_per_atom": 8.9, "centre_eV": -1.83, "lower_mark_eV": -4.0, "upper_mark_eV": -0.6}, "Cu 3d": {"electrons_per_atom": 9.7, "centre_eV": -3.05, "lower_mark_eV": -4.5, "upper_mark_eV": -1.3}}, "states_at_the_fermi_level_per_eV_per_atom": 0.6, "mean_states_per_eV_per_atom_in_ranges_from_the_fermi_level": {"−1.5 to 0 eV": 1.8, "−0.3 to 0 eV": 0.89, "0 to 0.3 eV": 0.57, "0 to 1.5 eV": 0.56}, "shares_at_the_fermi_level_percent": {"Ni 3d": 58, "Cu 3d": 13, "Fe 3d": 9, "the rest": 20}, "states_at_the_fermi_level_per_eV_per_atom_of_its_element": {"Fe 3d": 0.43, "Ni 3d": 0.69, "Cu 3d": 0.21}}, "structure": {"cell": {"a": 3.595, "c": 13.615}, "sites": [["Fe", "2a", 0, 0, 0], ["Ni", "8g", 0, 0.5, 0.1236], ["Cu", "2b", 0, 0, 0.5], ["Cu", "4e", 0, 0, 0.2506]], "relaxed_in": "r²SCAN", "starting_structure": "a calculated one from the Alexandria database"}, "ground_state": {"method": "r²SCAN", "program": "our DFT code", "energy_above_hull_meV_per_atom": 81, "magnetic_order": "ferromagnetic", "kind_of_order_is_decided_in_this_method": false}, "notes_on_the_results": {"notes": ["Within 1.5 eV of the Fermi level the density of states, per eV and atom and averaged over about 0.1 eV, is highest (2.88) at −0.90 eV. Within 1.5 eV of the Fermi level it is lowest (0.36) at +0.60 eV.", "The remaining notes are on the crystal's structure and ground state.", "The magnetic order is undecided, since the lowest states are too close to rank with confidence."]}, "run_times": {"this_property": ["Our DFT code, r²SCAN single point with density of states (8 atoms, 10×10×10 k-mesh, 19×19×19 k-mesh for the density of states, spin-polarised): 49 s on 16 vCPUs (AMD EPYC)."]}}